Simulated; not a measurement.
{"formula": "Bi2Fe4O9", "space_group": "Pbam", "property": "effective masses", "method": {"name": "r²SCAN+U without spin–orbit coupling or phonons, as the bare bands' conductivity masses, averaged over each edge's carriers at 300 K", "program": "The DFT code and BoltzTraP2 26.3.1"}, "notes": ["A carrier's mass is the harmonic mean over directions.", "The distance to the next band is the least at one k-point, among the states within 0.1 eV of the edge.", "Spin–orbit coupling on its heavy atoms can change the masses markedly.", "The moments are held in their order, which a real crystal may have lost at 300 K. Another order, even of nearly the same energy, can halve or double a heavy mass.", "Values are capped at 50 mₑ. A heavier mass is only rough, and the interpolation's noise can make it far too light.", "These masses can depend strongly on the U, and with the same U two codes differed by a quarter in one of our tests. Real carriers in such a crystal may hop as small polarons, which are left out.", "The remaining notes are on the crystal's structure and ground state.", "In our tests on oxides, the gap in r²SCAN with a U missed measured ones by 0.5 eV on average, and was about as often too wide as too narrow.", "r²SCAN+U can choose the wrong magnetic order, or give one to a crystal that really has none."], "caution": "Some of these results are doubtful; see the notes after them.", "values": {"electron_mass_mₑ": "over 50", "electron_masses_by_direction_mₑ": {"along b": 34, "along c": "over 50", "along a": "over 50"}, "electron_density_of_states_mass_mₑ": 24, "effective_density_of_conduction_states_at_300_K_per_cm3": 2.9e+21, "distance_to_the_next_conduction_band_of_its_spin_eV": 0.0, "hole_mass_mₑ": 2.8, "hole_masses_by_direction_mₑ": {"along b": 2.1, "along a": 2.8, "along c": 4.0}, "hole_density_of_states_mass_mₑ": 2.2, "effective_density_of_valence_states_at_300_K_per_cm3": 8.3e+19, "distance_to_the_next_valence_band_of_its_spin_eV": 0.07}, "structure": {"cell": {"a": 8.036, "b": 8.462, "c": 6.036}, "sites": [["Bi", "4g", 0.1796, 0.3245, 0], ["Fe", "4e", 0, 0, 0.2592], ["Fe", "4h", 0.1474, 0.6637, 0.5], ["O", "2d", 0, 0.5, 0.5], ["O", "4g", 0.1503, 0.0692, 0], ["O", "4h", 0.134, 0.0931, 0.5], ["O", "8i", 0.1304, 0.7938, 0.2415]], "relaxed_in": "r²SCAN+U (U = 2.5 eV on Fe)", "starting_structure": "a calculated one from the Materials Project"}, "ground_state": {"method": "r²SCAN+U", "program": "dft", "energy_above_hull_meV_per_atom": 0, "magnetic_order": "antiferromagnetic"}, "notes_on_the_results": {"notes": ["Electrons: 34.3 mₑ along b, 58 along c and 240 along a, with a harmonic mean of 59. Their density-of-states mass, with all bands and valleys, is 23.8 mₑ. At the edge's own wavevector, the next band of its spin lies 0.04 eV higher. Among the states within 0.1 eV of the edge, that vertical distance falls to zero.", "The magnetic cell is twice as large as the crystal's primitive cell. That folds the bands, so the next band can be the same one, brought from another wavevector.", "The remaining notes are on the crystal's structure and ground state.", "The crystal's relaxation began in space group Pnma with 60 atoms in the primitive cell, and ended within 0.03 Å of the higher symmetry of space group Pbam.", "In its magnetic order, a distortion shifts atoms by up to 0.01 Å, which is averaged out in the structure that is given."], "on_the_method": {"known_error": "We have no test on magnets or on bands as narrow as its electrons', whose masses depend strongly on the functional and the U, and whose real carriers often hop as small polarons."}}, "run_times": {"this_property": ["r²SCAN+U single point with band energies, 8 runs (60 atoms, 54 k-points, spin-polarised): from 60 s (bands at 1 k-point) to 10 min (bands at 160 k-points) on 16 vCPUs (AMD EPYC), summing to 44 min.", "BoltzTraP2, band interpolation and Boltzmann transport (60 atoms, 50 bands, 95 irreducible k-points): 8 s on 4 vCPUs (AMD EPYC).", "Together these used 12 vCPU-hours."]}}